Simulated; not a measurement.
{"formula": "FeO", "space_group": "C2/m", "property": "lattice thermal conductivity", "of": {"temperature_K": 300}, "method": {"name": "harmonic phonons by finite displacements in r²SCAN+U", "program": "Our DFT code for the forces and phonopy 4.13 for the interpolation, with our own scripts for the force constants and sums", "known_error": "In our tests of r²SCAN, 11 of 136 crystals with a measured structure had an imaginary mode, and in 7 crystals whose lowest mode was at 20i to 73i cm⁻¹, VASP's lay within 9 cm⁻¹ of it."}, "notes": ["Wavevectors q are in the reciprocal axes of the conventional cell.", "The remaining notes are on the crystal's structure and ground state.", "The crystal's structure is within 0.1 Å of space group Immm.", "A real form can lie above another if it is made at high pressure or temperature. DFT can also misrank two forms, as r²SCAN puts rutile above anatase, and hcp Co above bcc.", "In our tests on oxides, the gap in r²SCAN with a U missed measured ones by 0.5 eV on average, and was about as often too wide as too narrow.", "r²SCAN+U can choose the wrong magnetic order, or give one to a crystal that really has none.", "With a U, an order of the d orbitals can distort a crystal far more than it really does."], "caution": "Some of these results are doubtful; see the notes after them.", "values": {"conductivity_W_per_m_K": null}, "structure": {"cell": {"a": 5.33, "b": 3.096, "c": 2.956, "beta": 123.14}, "sites": [["Fe", "2a", 0, 0, 0], ["O", "2d", 0, 0.5, 0.5]], "relaxed_in": "r²SCAN+U (U = 2.5 eV on Fe)", "starting_structure": "a measured one from the Crystallography Open Database"}, "ground_state": {"method": "r²SCAN+U", "program": "our DFT code", "energy_above_hull_meV_per_atom": 31, "magnetic_order": "antiferromagnetic", "kind_of_order_is_decided_in_this_method": false}, "notes_on_the_results": {"notes": ["No conductivity was calculated, since the Boltzmann equation needs every phonon to be real.", "There are imaginary modes at 6 of the 14 wavevectors that were calculated. The lowest calculated mode is 764i cm⁻¹ at q = (1, 0, 1/2). It has 100% of its kinetic energy on O, and moves the atoms mostly along b. O moves furthest. So the crystal, as calculated, would distort at 0 K.", "With a Hubbard U, so large an imaginary mode probably means that the electrons' calculated state is itself unstable, or nearly so, to an order of charges or orbitals that its cell or symmetry leaves out. It then doesn't show that the real crystal distorts. So none of its frequencies counts as a value.", "Its d or f orbitals are ordered, and how its modes split depends on which of their states the search found.", "The remaining notes are on the crystal's structure and ground state.", "The crystal's relaxation began in space group R-3m with 2 atoms in the primitive cell, and didn't keep that symmetry.", "Another structure of this formula, one from the Materials Project in space group C2/c, lies 14 meV per atom below the crystal.", "The lowest calculated mixture of competing phases rests on the fitted energy of Fe, with which that metal's compounds are usually off by 0.1 eV for each of its atoms, and seldom by over 0.3. Alloys and other metal-rich compounds of Fe are left out in r²SCAN+U, and one of them might lower the mixture.", "The magnetic order is undecided, since a last start reached a state below the one that is given, and no other orders were tried there.", "The magnetic order is in doubt, since the runs that ranked the orders may have filled the orbitals differently.", "Relaxed from bonds that are long and short in turn from ion to ion, which the starting structure's symmetry forbids, the crystal reaches a state with opposed spins that lies 23 meV per Fe below the state that is given, with a gap of about 1.6 eV. That shifts atoms by up to 0.15 Å, and the gain includes any tilts or other moves that come with it. So it would distort, and the values are the undistorted crystal's."]}, "run_times": {"this_property": ["Our DFT code, r²SCAN+U single point, 11 runs (4 atoms, 576 k-points, spin-polarised): 12 to 32 s each on 4 vCPUs (AMD EPYC), summing to 3.6 min.", "Our DFT code, r²SCAN+U single point, 35 runs (spin-polarised): from 6 s (8 atoms, 288 k-points) to 59 s (16 atoms, 144 k-points) on 16 vCPUs (AMD EPYC), summing to 13 min.", "Our DFT code, PBEsol+U single point, 5 runs (4 atoms, spin-polarised): from 5 s (147 k-points, light settings) to 12 s (1,008 k-points) on 4 vCPUs (AMD EPYC), summing to 34 s.", "Our DFT code, PBEsol+U search for the lowest filling of the orbitals, 2 runs (4 atoms, 64 k-points, spin-polarised, light settings): 2 to 6 s each on 4 vCPUs (AMD EPYC).", "Our DFT code, PBEsol+U relaxation (4 atoms, 256 k-points, spin-polarised, 6 steps): 10 s on 4 vCPUs (AMD EPYC).", "Our DFT code, PBEsol+U single point with band energies, 2 runs (4 atoms, 1,008 k-points, spin-polarised): 11 s (bands at 28 k-points) and 18 s (bands at 393 k-points) on 4 vCPUs (AMD EPYC).", "Our DFT code, PBEsol+U DFPT permittivity and Born charges with their ground state (4 atoms, 375 k-points, 576-point k-mesh for the field's response in a reduced basis, spin-polarised): 80 s on 16 vCPUs (AMD EPYC).", "phonopy, phonon spectrum and thermal properties from given force constants (2 atoms): 2 s on 4 vCPUs (Intel Xeon).", "phonopy, phonon density of states from given force constants (2 atoms): 2 s on 4 vCPUs (Intel Xeon).", "Together these used 4.2 vCPU-hours."]}}